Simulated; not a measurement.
{"formula": "Sr2PtSbO6", "space_group": "C2/m", "property": "magnetic ordering temperature, exchange couplings and magnons", "method": {"name": "r²SCAN linear response, with a classical Monte Carlo", "program": "The DFT code and UppASD 6.0.2", "known_error": "On insulators it came within a fifth of the measured ordering temperature for 10 of 16 in our first test, but within a quarter for only 3 of 11 in a second, where it gave 0.5 to 5 times the measured one."}, "notes": ["The spins are turned slightly, with all the electrons free to relax, and the energy is mapped on E = −Σ J e·e over pairs of unit vectors, so a positive J favours parallel spins.", "The response is on a k-mesh of 120 points, with 212 empty bands and a smearing of 0.05 eV.", "The Curie–Weiss temperature is much rougher than an ordering temperature, and can have the wrong sign where couplings compete.", "A coupling's neighbours are the number of such pairs that an atom of its first site has, on average.", "With the same couplings, quantum spins S would have mean-field and Curie–Weiss temperatures (S + 1)/S times as large as these classical ones.", "The values leave out spin–orbit coupling.", "The remaining notes are on the crystal's structure and ground state.", "With spin–orbit coupling a gap in r²SCAN is usually too narrow, so it needn't be nearer the real one than the gap without.", "The magnetic orders were compared without spin–orbit coupling, which is strong on Pt, and can change which is lowest.", "r²SCAN can choose the wrong magnetic order, or give one to a crystal that really has none."], "caution": "Some of these results are doubtful; see the notes after them.", "values": {"neel_temperature_K": null, "mean_field_temperature_K": 104, "curie_weiss_temperature_K": -98, "model_keeps_the_order": true, "magnon_bandwidth_meV": 65, "fastest_magnon_speed_km_per_s": 53, "mean_spins_with_what_they_induce_μB": {"Pt": 0.84}, "chief_couplings": [{"pair": "Pt–Pt", "distance_Å": 4.98, "neighbours": 2, "spins": "opposed", "J_meV": -0.01}, {"pair": "Pt–Pt", "distance_Å": 5.43, "neighbours": 2, "spins": "opposed", "J_meV": -13.1}, {"pair": "Pt–Pt", "distance_Å": 6.17, "neighbours": 4, "spins": "half opposed", "J_meV": 0.02}, {"pair": "Pt–Pt", "distance_Å": 7.37, "neighbours": 4, "spins": "parallel", "J_meV": 0.09}, {"pair": "Pt–Pt", "distance_Å": 10.85, "neighbours": 2, "spins": "parallel", "J_meV": 0.38}]}, "structure": {"cell": {"a": 11.077, "b": 5.426, "c": 4.98, "beta": 109.61}, "sites": [["Sr", "4i", 0.2324, 0, 0.7151], ["Pt", "2a", 0, 0, 0], ["Sb", "2d", 0, 0.5, 0.5], ["O", "4i", 0.3261, 0, 0.2334], ["O", "8j", 0.073, 0.2468, 0.2952]], "relaxed_in": "r²SCAN", "starting_structure": "a calculated one from the Alexandria database"}, "ground_state": {"method": "r²SCAN", "program": "dft", "energy_above_hull_meV_per_atom": 64, "magnetic_order": "antiferromagnetic"}, "notes_on_the_results": {"notes": ["In this calculation it is an insulator.", "All of one atom's couplings add up to: Pt +26.9 meV. In such a sum each counts as positive where it favours this order. The model fades them out between 7 and 14 Å, and each sum is of the faded ones, though the chief couplings are given whole. In the model, parallel spins lie 26 meV per spin above this order, with the structure held.", "In the model this order is stable against every small turn, so no spiral, canting or other order lies lower.", "In a classical Monte Carlo (UppASD) it orders at 14 K, against 104 K in mean field. Its couplings of over a twentieth of the strongest join the spins only into chains. The Monte Carlo's figure then rests on what little holds the order together, and on the shape of the sample that was simulated, so it isn't given as a value. Whether and where the real crystal orders would also depend on quantum fluctuations and on the anisotropy, which is left out.", "The magnons are from linear spin-wave theory without anisotropy. The long waves' speed in the slowest direction couldn't be settled.", "The remaining notes are on the crystal's structure and ground state.", "Without a U, the gap in r²SCAN of a compound with moments on an open d shell can be several times too narrow."]}, "run_times": {"this_property": ["r²SCAN single point (20 atoms, 60 k-points, spin-polarised, light settings): 6 s on 16 vCPUs (AMD EPYC).", "r²SCAN single point with exchange couplings (20 atoms, 120 k-points, spin-polarised): 4.2 min on 16 vCPUs (AMD EPYC).", "UppASD, classical Heisenberg Monte Carlo temperature scan with the model's ground state and spin waves (2 spins and 76 couplings per cell, supercells of some thousands of spins): 20 s on 16 vCPUs (AMD EPYC).", "Together these used 73 vCPU-minutes."]}}